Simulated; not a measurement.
{"formula": "MgSc2S4", "space_group": "Fd-3m", "property": "Seebeck coefficient against doping and temperature", "of": {"carriers": "holes"}, "method": {"name": "Boltzmann equation at a constant relaxation time, on r²SCAN's bands with spin–orbit coupling", "program": "The DFT code and BoltzTraP2 26.3.1", "known_error": "In our only tests with gaps over 1 eV in r²SCAN, on three oxides and TiCoSb, whose gaps reach 2.2 eV, it fell short of all 14 measured coefficients, typically by a third."}, "notes": ["BoltzTraP2 interpolated the bands from 42 k-points that symmetry leaves distinct, and misses further points near the edges by about 1 meV.", "Each mass is that of one parabolic band with as many holes and the same conductivity or Seebeck coefficient.", "While one sign of carrier conducts, the coefficient depends on how the relaxation time changes with energy, and not on its length. The second set of values has scattering in proportion to the density of states, which in doped crystals missed measurements by more, nearly always falling short, and sometimes had the wrong sign.", "Doping only moves the Fermi level in the static crystal's bands, which is crude at 10²¹ per cm³. Phonon drag and polarons are left out, and whether the crystal can be so doped or so heated isn't calculated.", "The remaining notes are on the crystal's structure and ground state.", "The gap in r²SCAN is typically 20 to 30% too narrow, by our tests."], "caution": "Some of these results are doubtful; see the notes after them.", "structure": {"origin_choice": 2, "cell": {"a": 10.663}, "sites": [["Mg", "8a", 0.125, 0.125, 0.125], ["Sc", "16d", 0.5, 0.5, 0.5], ["S", "32e", 0.2577, 0.2577, 0.2577]], "relaxed_in": "r²SCAN", "starting_structure": "a measured one from the Crystallography Open Database"}, "values": {"net_doping_per_cm3": [1e+18, 1e+19, 1e+20, 1e+21], "seebeck_coefficient_microvolt_per_K": {"300 K": [570, 374, 193, 75], "600 K": [687, 489, 296, 131], "900 K": [746, 548, 352, 168]}, "seebeck_coefficient_with_scattering_by_density_of_states_microvolt_per_K": {"300 K": [497, 302, 128, 39], "600 K": [606, 409, 220, 76], "900 K": [671, 473, 279, 111]}, "conductivity_over_relaxation_time_1e18_per_ohm_m_s": {"300 K": [0.024, 0.24, 2.3, 22], "600 K": [0.022, 0.22, 2.2, 21], "900 K": [0.021, 0.21, 2.0, 19]}, "fermi_level_below_the_valence_band_top_eV": {"300 K": [-0.1, -0.04, 0.03, 0.17], "600 K": [-0.27, -0.15, -0.03, 0.15], "900 K": [-0.47, -0.29, -0.1, 0.11]}, "conductivity_mass_in_electron_masses": {"300 K": [1.2, 1.2, 1.2, 1.3], "600 K": [1.3, 1.3, 1.3, 1.4], "900 K": [1.4, 1.4, 1.4, 1.5]}, "seebeck_mass_in_electron_masses": {"300 K": [1.8, 1.8, 2.0, 2.6], "600 K": [2.2, 2.2, 2.3, 2.5], "900 K": [2.4, 2.4, 2.4, 2.4]}, "highest_power_factor_over_relaxation_time_1e10_W_per_m_K2_s": {"300 K": 13, "600 K": 36, "900 K": 55}, "doping_at_that_power_factor_per_cm3": {"300 K": 7e+20, "600 K": 1e+21, "900 K": 1e+21}, "seebeck_coefficient_at_that_power_factor_microvolt_per_K": {"300 K": 88, "600 K": 131, "900 K": 168}, "with_a_coefficient_of_at_least_100_microvolt_per_K": {"highest_power_factor_over_relaxation_time_1e10_W_per_m_K2_s": {"300 K": 12}, "doping_at_that_power_factor_per_cm3": {"300 K": 6e+20}, "seebeck_coefficient_at_that_power_factor_microvolt_per_K": {"300 K": 100}}, "gap_of_these_bands_eV": 1.96}, "ground_state": {"method": "r²SCAN", "program": "dft", "energy_above_hull_meV_per_atom": 0, "magnetic_order": "none"}, "notes_on_the_results": {"notes": ["The bands have a gap of 1.96 eV, against a gap of 1.99 eV without spin–orbit coupling.", "Within 0.3 eV of their top, the valence bands have maxima at Γ (one valley, shared by 2 bands) and at Γ (one valley, 0.09 eV lower).", "The highest power factor is sought among the dopings of 10¹⁷ to 10²¹ per cm³ that give the coefficient the carriers' own sign, and leave the Fermi level within 0.5 eV of the gap. At 600 and 900 K it is still rising at one of those limits. At 300 K its coefficient is under 100 μV/K in size, so the carriers' own conduction of heat would leave a poor thermoelectric."]}, "run_times": {"this_property": ["r²SCAN+SOC single point with band energies, 3 runs (14 atoms, 3×3×3 k-mesh): from 7 s (bands at 10 k-points) to 19 s (bands at 50 k-points) on 16 vCPUs (AMD EPYC), summing to 34 s.", "BoltzTraP2, band interpolation and Boltzmann transport (14 atoms, 12 bands, 42 irreducible k-points): 3 s on 4 vCPUs (Intel Xeon).", "BoltzTraP2, band interpolation and search for valleys (14 atoms, 12 bands, 42 irreducible k-points): 2 s on 4 vCPUs (Intel Xeon).", "Together these used 9.4 vCPU-minutes."]}}